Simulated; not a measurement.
{"formula": "YTiIr2Ga", "space_group": "I-4m2", "property": "Mössbauer parameters", "of": {"nucleus": "193Ir"}, "method": {"name": "r²SCAN", "program": "dft", "known_error": "These runs use's own PAW data, which differ from the ground state's."}, "notes": ["Spin–orbit coupling is left out, which can move the gradients at and beside Ir. In our tests it moved some heavy elements' by next to nothing, and Bi's in Bi₂Se₃ by over half."], "values": {"sites": {"Ir": {"isomer_shift_mm_per_s": 1.94, "quadrupole_splitting_mm_per_s": -5.62, "Vzz_1e21_V_per_m2": -35.0, "asymmetry": 0.5, "Vzz_axis": "along c (towards a neighbouring Ir)"}}}, "structure": {"cell": {"a": 3.978, "c": 11.594}, "sites": [["Y", "2a", 0, 0, 0], ["Ti", "2c", 0, 0.5, 0.25], ["Ir", "4e", 0, 0, 0.3878], ["Ga", "2d", 0, 0.5, 0.75]], "relaxed_in": "r²SCAN", "starting_structure": "a calculated one from the Alexandria database"}, "ground_state": {"method": "r²SCAN", "program": "dft", "energy_above_hull_meV_per_atom": 58, "magnetic_order": "none"}, "notes_on_the_results": {"notes": ["The parameters are for atoms at rest. Velocities are for the γ ray of 73 keV. The splitting has the sign of eQVzz, for the ground level's tabulated quadrupole moment Q of +751 mb (Stone, IAEA, INDC(NDS)-0833, 2021).", "By Löwdin's projections in the DFT code, Ir's d orbitals hold 8.08 electrons, and dxy + dx²−y² − (dxz + dyz)/2 − dz² is +0.15, with z along the axis of Vzz. These counts move charge from anions to cations, so they compare only between sites with like neighbours, and to about 0.03 electron. A positive imbalance makes Vzz more positive, but uneven p orbitals, which aren't counted, often outweigh it.", "The isomer shift is against Ir metal, from the density at the nucleus by a straight line that is fitted to the measured shifts of 7 sites. So few sites make the known error itself unsure, and five of them are complex ions, which we calculated in salts of our own choice."]}, "run_times": {"this_property": ["r²SCAN single point with electric field gradients (5 atoms, 4,608 k-points): 50 s on 4 vCPUs (Intel Xeon).", "r²SCAN single point with electric field gradients on a coarser k-mesh as a check (5 atoms, 2,048 k-points): 18 s on 4 vCPUs (Intel Xeon).", "r²SCAN single point (5 atoms, 972 k-points): 26 s on 4 vCPUs (Intel Xeon).", "Together these used 6.3 vCPU-minutes."]}}